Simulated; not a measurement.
{"formula": "CuBrCl", "space_group": "Cmc2_1", "property": "refractive index and optical absorption", "method": {"name": "r²SCAN+rVV10 by independent particles, moved to HSE06's gap, without excitons, local fields, phonons or spin–orbit coupling", "program": "dft", "known_error": "We have no test on magnets, and in our tests on 54 other crystals with direct gaps over 1.2 eV, it missed the refractive index measured below the gap by 3% on average."}, "notes": ["The onsets share the error of HSE06's gap. In our tests on 44 magnetic insulators of 3d metals, HSE06 missed the measured gap, mostly an edge of absorption, by 0.7 eV on average, and was usually too wide.", "The remaining notes are on the crystal's structure and ground state.", "Without a U, the gap in r²SCAN+rVV10 of a compound with moments on an open d shell can be several times too narrow.", "r²SCAN+rVV10 can choose the wrong magnetic order, or give one to a crystal that really has none."], "caution": "Some of these results are doubtful; see the notes after them.", "values": {"refractive_index_at_long_wavelengths": 2.23, "electronic_permittivity": 4.99, "refractive_index_at_589_nm": 2.63, "refractive_index_at_589_nm_by_polarisation": {"along a": 3.38, "along b": 2.01, "along c": 2.3}, "birefringence_at_long_wavelengths": 0.718, "birefringence_at_589_nm": 1.365, "abbe_number": null, "onset_of_direct_absorption_at_1_per_μm_eV": 2.45, "onset_above_band_gap_eV": 0.05, "onset_of_direct_absorption_at_10_per_μm_eV": 2.55, "direct_absorption_at_589_nm_per_μm": 0, "efficiency_of_an_ideal_solar_cell_0.5_μm_thick_by_direct_absorption_percent": 13.2}, "structure": {"cell": {"a": 3.379, "b": 6.971, "c": 11.801}, "sites": [["Cu", "4a", 0, 0.1496, 0], ["Br", "4a", 0, 0.2268, 0.3741], ["Cl", "4a", 0, 0.4593, 0.6134]], "relaxed_in": "r²SCAN+rVV10", "starting_structure": "a calculated one, made by putting other elements into a structure from the Materials Project or the Crystallography Open Database and relaxing it with the learned potential PET-OMat"}, "ground_state": {"method": "r²SCAN+rVV10", "program": "dft", "energy_above_hull_meV_per_atom": 5, "magnetic_order": "antiferromagnetic"}, "notes_on_the_results": {"notes": ["Every transition is moved up by 1.43 eV, which makes the least direct gap 2.43 eV, as in HSE06. The band gap in HSE06 is 2.40 eV, and without phonons nothing is absorbed between the two.", "The transition across r²SCAN+rVV10's least direct gap is forbidden or nearly so: its Kane energy 2|p|²/m is under 0.01 eV. No transition at that point up to 3.0 eV higher has a mean Kane energy of 1 eV.", "Some polarisation reaches 1 per μm at 2.44 eV, and at 2.54 eV all of them do, a spread of 0.09 eV. By axis, it is first reached at 2.44 eV along a, 2.54 eV along b and 2.45 eV along c.", "Up to 9 eV, the mean ε₂, smoothed by 0.1 eV, has peaks of 11 at 2.7 eV, 4.8 at 4.0 eV, 1.8 at 5.9 eV and 0.92 at 6.5 eV.", "The mean index rises by 1.7128 from 656 to 486 nm, for an Abbe number of 1.0, which doesn't count, since the crystal absorbs at or near those wavelengths.", "Sunlight (AM1.5G) offers 7.4 mA/cm² above the band gap of 2.40 eV, of which a film 500 nm thick on a mirror, with no reflection at its front, absorbs 6.8. With only the radiative loss of a perfect absorber with that gap, a film's efficiency would be 13.2%. That is as uncertain as the absorption near the edge.", "The shift exceeds the gap that it corrects, so the strength of the absorption near the edge is uncertain. Where that absorption is strong, the index is uncertain too, even at long wavelengths. In a magnet one shift for all transitions is crude, and those within an ion's own shell, which colour many such crystals, are missing. Its magnetic order, with its orbitals, has less symmetry than the given structure, and so adds to any difference between polarisations. Domains, or warmth, would average that part out. Local fields would lower the index and the absorption most for light polarised perpendicular to its layers. In our tests on four layered semiconductors, that index less the one within the layers was 0.2 to 0.6 too high, so a large birefringence may be half the real one, and a small one many times too small or of the wrong sign.", "The order of its spins splits polarisations that the given structure makes alike, so the spread of the onsets is unsure, and the birefringence may owe something to that order.", "The remaining notes are on the crystal's structure and ground state.", "The crystal's relaxation moved far from the starting structure.", "A non-collinear magnetic order, of which none was calculated, is likely to be lower.", "In its magnetic order, a distortion shifts atoms by up to 0.02 Å, which is averaged out in the structure that is given."]}, "run_times": {"this_property": ["HSE06 single point with band energies (24 atoms, 20 k-points, bands at 9 k-points, spin-polarised): 2.2 min on 32 vCPUs (Intel Xeon).", "r²SCAN+rVV10 single point with independent-particle optics (24 atoms, 96 k-points, 235 bands, k·p interpolation between the k-points, spin-polarised): 4.0 min on 16 vCPUs (Intel Xeon).", "r²SCAN+rVV10 single point with independent-particle optics (24 atoms, 96 k-points, 1 k-point for the optics, 35 empty bands, spin-polarised): 81 s on 16 vCPUs (AMD EPYC).", "Together these used 2.6 vCPU-hours."]}}